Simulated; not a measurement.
{"material": "amorphous Al₂Ti₂O₇ on Ge", "family": "amorphous insulators on silicon, germanium and other cubic channels", "design": {"channel": "Ge", "host": "Ti", "guest": "Al", "share": 0.5, "nitrogen": 0}, "what": "one periodic stack of amorphous Al₂Ti₂O₇ and Ge(001), with two interfaces", "formula": "Al24Ti24Ge88O100", "method": "A stack is periodic, with two abrupt interfaces on Ge(001), and has no native oxide, interlayer, hydrogen or fixed charge. The insulator has just enough extra anions to take the electrons of the faces' cut bonds. The insulator was melted and quenched between the faces by the learned potential PET-MAD, with every mass set to 25 u, under restraints that keep the channel whole, its back bonds free of anions, the anions apart and the film unpolarised. Then r²SCAN relaxed it for up to about eight steps at one k-point, with the channel's inner planes held, and lined up the two sides by the potentials at their atoms. The insulator's edges are medians over 6 cells of the glass alone, which PET-MAD quenched and r²SCAN relaxed. They are from PBE0 with 1/ε∞ of exact exchange, in one snapshot of PET-MAD's zero-point and 300 K vibrations. The channel's edges are HSE06's at r²SCAN's lattice, with the valence edge raised as spin–orbit coupling raises r²SCAN's. The code is our DFT code, but for the channel's lattice and spin–orbit shift and the glass's ε∞, which are VASP's.", "check_against_measurements": {"summary": "This method failed its check, against internal photoemission from one group on 12 channels and photoemission from seven groups on silicon. Between channels, a change in the insulator's conduction edge over the channel's valence edge was 0.68 eV off (root mean square), where 0.5 was allowed and predicting no change gives 0.70. A change of insulator was 0.69 eV off for electrons, against 0.64, and 0.87 for holes, against 0.92. Without silica, both were about twice as far off as predicting no change. Against internal photoemission, the conduction edges of insulators other than silica lay 0.5 eV too low on silicon, on average, and 0.5 eV too high on germanium. Barriers for holes were 0.7 eV too high on average, and Al₂O₃'s and HfO₂'s on silicon 0.9 to 2.3 eV too high. Nine of the alloy channels weren't compared, SiGe among them. The channel's gap, which the barrier for electrons subtracts, is unchecked, as are the density, the permittivity and the bonds.", "properties": {}}, "caveats": ["The potential feels no long-range field, and it sets where the ions near the interface end up, and so the interface's dipole. Melting eight pairs again in r²SCAN moved their mean barriers by up to 0.7 eV, and the standard errors leave that out.", "A stack has a gap if r²SCAN gives it over 0.3 eV at its one k-point. The others are averaged in, and the mean is unsound if they are the majority.", "By our own rule, a cell is partly crystallised if its cations' strongest Bragg peak is over half a perfect crystal's. Glassy ones have 0.15 to 0.4 of it, and some lie between.", "The hybrid's gaps of these glasses can miss those of real films by about 2 eV either way. Silica's is 9.9 eV against a measured 8.9 (Afanas'ev and Stesmans, 2000)."], "against_photoemission": "This very pair wasn't compared. In the check's Al₂O₃ on Ge, the insulator's conduction edge over the channel's valence edge is 0.58 eV above one group's measured value, and the barrier for holes is 0.48 eV above what follows from that group's gap of the insulator. This design may miss by another amount.", "this_stack": {"electron_barrier_ev": 1.098, "hole_barrier_ev": 3.854, "r2scan_gap_at_one_k_point_ev": 0.67}, "mean_of_all_stacks": {"electron_barrier_ev": 1.716, "hole_barrier_ev": 3.236, "percent_with_a_gap": 100.0}, "partly_crystallised": false, "strongest_bragg_peak_of_the_cations": 0.184, "mean_atom_of_the_channel_faces": {"bonds_to_insulator_anions": 2.062, "bonds_to_insulator_cations": 0.062, "bonds_along_the_face": 0.0, "share_with_under_four_bonds": 0.062}, "largest_force_left_ev_angstrom": 0.474, "quench_ps": 13.8, "structure_from_learned_potential": {"lattice_angstrom": [[11.361, 0.0, 0.0], [0.0, 11.361, 0.0], [0.0, 0.0, 30.81]], "sites_fractional": [["Ge", 0.9806, 0.9695, 0.4687], ["Ge", 0.2658, 0.2757, 0.4658], ["Ge", 0.9688, 0.4973, 0.4698], ["Ge", 0.2653, 0.7603, 0.456], ["Ge", 0.4845, 0.9823, 0.4773], ["Ge", 0.7745, 0.2738, 0.4634], ["Ge", 0.4907, 0.472, 0.4604], ["Ge", 0.7665, 0.7599, 0.4665], ["Ge", 0.1212, 0.3855, 0.418], ["Ge", 0.374, 0.1161, 0.4225], ["Ge", 0.1187, 0.8749, 0.4156], ["Ge", 0.3853, 0.6205, 0.4139], ["Ge", 0.6227, 0.3596, 0.4139], ["Ge", 0.8838, 0.1246, 0.4196], ["Ge", 0.6193, 0.8776, 0.4213], ["Ge", 0.8689, 0.6256, 0.4135], ["Ge", 0.0041, 0.2514, 0.3711], ["Ge", 0.2479, 0.0026, 0.3714], ["Ge", 0.9981, 0.7479, 0.369], ["Ge", 0.2501, 0.5009, 0.3696], ["Ge", 0.4919, 0.239, 0.3704], ["Ge", 0.7494, 0.0005, 0.3732], ["Ge", 0.5062, 0.7529, 0.3701], ["Ge", 0.7449, 0.496, 0.3695], ["Ge", 0.125, 0.125, 0.3226], ["Ge", 0.375, 0.375, 0.3226], ["Ge", 0.125, 0.625, 0.3226], ["Ge", 0.375, 0.875, 0.3226], ["Ge", 0.625, 0.125, 0.3226], ["Ge", 0.875, 0.375, 0.3226], ["Ge", 0.625, 0.625, 0.3226], ["Ge", 0.875, 0.875, 0.3226], ["Ge", 0.0, 0.0, 0.2766], ["Ge", 0.25, 0.25, 0.2766], ["Ge", 0.0, 0.5, 0.2766], ["Ge", 0.25, 0.75, 0.2766], ["Ge", 0.5, 0.0, 0.2766], ["Ge", 0.75, 0.25, 0.2766], ["Ge", 0.5, 0.5, 0.2766], ["Ge", 0.75, 0.75, 0.2766], ["Ge", 0.125, 0.375, 0.2305], ["Ge", 0.375, 0.125, 0.2305], ["Ge", 0.125, 0.875, 0.2305], ["Ge", 0.375, 0.625, 0.2305], ["Ge", 0.625, 0.375, 0.2305], ["Ge", 0.875, 0.125, 0.2305], ["Ge", 0.625, 0.875, 0.2305], ["Ge", 0.875, 0.625, 0.2305], ["Ge", 0.0, 0.25, 0.1844], ["Ge", 0.25, 0.0, 0.1844], ["Ge", 0.0, 0.75, 0.1844], ["Ge", 0.25, 0.5, 0.1844], ["Ge", 0.5, 0.25, 0.1844], ["Ge", 0.75, 0.0, 0.1844], ["Ge", 0.5, 0.75, 0.1844], ["Ge", 0.75, 0.5, 0.1844], ["Ge", 0.125, 0.125, 0.1383], ["Ge", 0.375, 0.375, 0.1383], ["Ge", 0.125, 0.625, 0.1383], ["Ge", 0.375, 0.875, 0.1383], ["Ge", 0.625, 0.125, 0.1383], ["Ge", 0.875, 0.375, 0.1383], ["Ge", 0.625, 0.625, 0.1383], ["Ge", 0.875, 0.875, 0.1383], ["Ge", 0.9995, 0.0052, 0.0892], ["Ge", 0.2504, 0.2542, 0.0899], ["Ge", 0.0014, 0.5026, 0.094], ["Ge", 0.2505, 0.7516, 0.091], ["Ge", 0.505, 0.0007, 0.0914], ["Ge", 0.7565, 0.2407, 0.0912], ["Ge", 0.4951, 0.508, 0.0918], ["Ge", 0.7577, 0.7398, 0.0941], ["Ge", 0.1273, 0.3907, 0.0456], ["Ge", 0.3947, 0.1433, 0.0458], ["Ge", 0.1405, 0.891, 0.045], ["Ge", 0.3635, 0.6264, 0.0411], ["Ge", 0.6475, 0.3947, 0.0548], ["Ge", 0.8774, 0.1197, 0.0373], ["Ge", 0.6354, 0.8665, 0.0502], ["Ge", 0.9102, 0.6499, 0.0485], ["Ge", 0.9864, 0.2868, 0.0004], ["Ge", 0.2845, 0.008, 0.9999], ["Ge", 0.0383, 0.7841, 0.9878], ["Ge", 0.2102, 0.5371, 0.9905], ["Ge", 0.5061, 0.3023, 0.0089], ["Ge", 0.7833, 0.9391, 0.9986], ["Ge", 0.4838, 0.7759, 0.0034], ["Ge", 0.7874, 0.5092, 0.0108], ["O", 0.0992, 0.6426, 0.9747], ["O", 0.0886, 0.0612, 0.613], ["Al", 0.7745, 0.7992, 0.7515], ["Ti", 0.3448, 0.8301, 0.6303], ["Al", 0.6091, 0.6182, 0.5396], ["O", 0.8672, 0.8712, 0.4838], ["O", 0.6562, 0.8183, 0.7149], ["Al", 0.8323, 0.2647, 0.6715], ["O", 0.3813, 0.0767, 0.839], ["Al", 0.6357, 0.1156, 0.7208], ["O", 0.0808, 0.9981, 0.8708], ["O", 0.8532, 0.9684, 0.9004], ["O", 0.5727, 0.1574, 0.784], ["Ti", 0.8352, 0.2509, 0.5682], ["O", 0.7447, 0.0438, 0.7583], ["O", 0.1822, 0.5922, 0.8434], ["O", 0.5251, 0.8626, 0.8663], ["O", 0.8871, 0.8288, 0.9803], ["Al", 0.6482, 0.9883, 0.8008], ["O", 0.2258, 0.7019, 0.5075], ["Al", 0.6128, 0.6222, 0.931], ["O", 0.3225, 0.8932, 0.8929], ["Al", 0.598, 0.2799, 0.8157], ["O", 0.8588, 0.0172, 0.5798], ["Al", 0.465, 0.8943, 0.9209], ["O", 0.5173, 0.7472, 0.9468], ["O", 0.2431, 0.1368, 0.6847], ["O", 0.0451, 0.6417, 0.7885], ["O", 0.888, 0.6123, 0.5929], ["O", 0.3414, 0.8994, 0.5787], ["Ti", 0.8767, 0.7466, 0.632], ["Ti", 0.2234, 0.5403, 0.6108], ["O", 0.1375, 0.7489, 0.7341], ["O", 0.7895, 0.4149, 0.908], ["O", 0.7059, 0.8333, 0.8025], ["O", 0.7678, 0.2096, 0.5153], ["O", 0.7327, 0.8521, 0.6282], ["O", 0.4207, 0.2236, 0.6402], ["Al", 0.2993, 0.3756, 0.7515], ["O", 0.2214, 0.3642, 0.6099], ["Al", 0.0938, 0.1363, 0.6619], ["O", 0.9089, 0.887, 0.7441], ["O", 0.3668, 0.8641, 0.4846], ["O", 0.6862, 0.6875, 0.8874], ["Ti", 0.7124, 0.0386, 0.9056], ["O", 0.8665, 0.1137, 0.6939], ["O", 0.3757, 0.3808, 0.4797], ["Al", 0.7776, 0.5131, 0.6143], ["O", 0.7834, 0.6343, 0.6602], ["O", 0.4501, 0.67, 0.8411], ["Ti", 0.009, 0.9616, 0.5772], ["O", 0.211, 0.3749, 0.7038], ["O", 0.2829, 0.0003, 0.765], ["O", 0.035, 0.449, 0.8728], ["Ti", 0.8843, 0.3759, 0.8629], ["Al", 0.8183, 0.5337, 0.7045], ["O", 0.8402, 0.6619, 0.7443], ["O", 0.309, 0.2184, 0.7675], ["O", 0.0044, 0.7905, 0.5814], ["O", 0.4775, 0.0992, 0.719], ["O", 0.0464, 0.9931, 0.5201], ["Ti", 0.3897, 0.906, 0.8318], ["O", 0.3345, 0.5479, 0.774], ["O", 0.8188, 0.4195, 0.6618], ["O", 0.9367, 0.9144, 0.6496], ["O", 0.205, 0.8589, 0.6593], ["O", 0.2171, 0.2493, 0.5197], ["Al", 0.188, 0.9463, 0.9091], ["O", 0.221, 0.0612, 0.9469], ["O", 0.2909, 0.6911, 0.5976], ["Al", 0.9728, 0.8833, 0.8917], ["O", 0.6768, 0.052, 0.8499], ["O", 0.5372, 0.4917, 0.9143], ["Ti", 0.5862, 0.3932, 0.7196], ["Ti", 0.9143, 0.0438, 0.7447], ["O", 0.5085, 0.0449, 0.9183], ["Al", 0.0512, 0.1399, 0.8435], ["Al", 0.4232, 0.0969, 0.7753], ["Ti", 0.612, 0.7321, 0.8408], ["O", 0.9708, 0.7448, 0.8677], ["O", 0.8318, 0.4181, 0.4699], ["O", 0.1606, 0.2347, 0.8683], ["Al", 0.072, 0.4192, 0.6842], ["O", 0.1283, 0.5437, 0.6546], ["O", 0.4234, 0.3674, 0.7128], ["Ti", 0.6597, 0.32, 0.9105], ["O", 0.69, 0.5852, 0.9769], ["Al", 0.1921, 0.2105, 0.9244], ["Ti", 0.601, 0.8662, 0.6649], ["Ti", 0.4501, 0.5276, 0.8177], ["Ti", 0.4009, 0.4096, 0.9287], ["O", 0.7181, 0.7032, 0.5155], ["Al", 0.3952, 0.0957, 0.6711], ["O", 0.4831, 0.7077, 0.5438], ["O", 0.6325, 0.5705, 0.5953], ["O", 0.7893, 0.3943, 0.5764], ["O", 0.556, 0.2912, 0.9547], ["O", 0.4979, 0.9461, 0.7885], ["Ti", 0.1186, 0.3462, 0.5514], ["O", 0.732, 0.4584, 0.7447], ["O", 0.7298, 0.3532, 0.8286], ["O", 0.9282, 0.2272, 0.8539], ["O", 0.8735, 0.3902, 0.9877], ["O", 0.3899, 0.4972, 0.6336], ["O", 0.976, 0.5035, 0.7171], ["Ti", 0.2152, 0.6705, 0.7892], ["O", 0.1162, 0.5315, 0.5662], ["O", 0.4913, 0.737, 0.6467], ["Al", 0.9985, 0.6541, 0.7332], ["O", 0.1843, 0.3885, 0.7946], ["O", 0.5271, 0.3942, 0.7855], ["Ti", 0.3438, 0.7688, 0.5424], ["O", 0.7422, 0.1909, 0.9212], ["O", 0.0742, 0.2578, 0.9547], ["O", 0.4391, 0.9507, 0.6557], ["O", 0.6221, 0.587, 0.8097], ["O", 0.0104, 0.2739, 0.6723], ["O", 0.9685, 0.6257, 0.5019], ["O", 0.5887, 0.506, 0.6807], ["O", 0.0456, 0.3961, 0.5035], ["O", 0.8716, 0.5225, 0.8271], ["Ti", 0.0789, 0.8557, 0.6923], ["O", 0.68, 0.2596, 0.7038], ["Ti", 0.1935, 0.1098, 0.7477], ["Al", 0.5229, 0.5837, 0.6369], ["O", 0.3901, 0.8981, 0.979], ["O", 0.3971, 0.405, 0.9915], ["Ti", 0.3378, 0.3489, 0.6551], ["O", 0.5425, 0.2619, 0.8689], ["O", 0.6613, 0.0247, 0.6718], ["O", 0.9844, 0.7236, 0.6785], ["O", 0.0686, 0.0288, 0.7086], ["O", 0.7929, 0.1873, 0.6235], ["Al", 0.441, 0.1501, 0.886], ["Al", 0.0046, 0.6439, 0.5559], ["O", 0.3445, 0.2483, 0.9188], ["O", 0.0439, 0.1101, 0.7852], ["O", 0.2616, 0.4918, 0.9376], ["O", 0.2732, 0.8025, 0.8095], ["Al", 0.7394, 0.492, 0.7995], ["O", 0.0808, 0.8575, 0.9351], ["O", 0.679, 0.9498, 0.9574], ["Ti", 0.1932, 0.4125, 0.8493], ["Ti", 0.0099, 0.6065, 0.845], ["Ti", 0.8089, 0.0143, 0.6378], ["O", 0.9965, 0.2634, 0.572], ["O", 0.5665, 0.5023, 0.5072], ["O", 0.3585, 0.4338, 0.8584]]}, "structure_after_r2scan": {"lattice_angstrom": [[11.361, 0.0, 0.0], [0.0, 11.361, 0.0], [0.0, 0.0, 30.81]], "sites_fractional": [["Ge", 0.9756, 0.9704, 0.4643], ["Ge", 0.2878, 0.263, 0.4642], ["Ge", 0.9442, 0.5073, 0.4691], ["Ge", 0.261, 0.7616, 0.4522], ["Ge", 0.4846, 0.9758, 0.4787], ["Ge", 0.764, 0.2707, 0.4616], ["Ge", 0.4904, 0.4734, 0.4584], ["Ge", 0.7567, 0.7628, 0.4629], ["Ge", 0.137, 0.3652, 0.4234], ["Ge", 0.3865, 0.1066, 0.4208], ["Ge", 0.1167, 0.8769, 0.4137], ["Ge", 0.3835, 0.6213, 0.4139], ["Ge", 0.6201, 0.363, 0.4123], ["Ge", 0.8768, 0.125, 0.4191], ["Ge", 0.614, 0.8797, 0.4189], ["Ge", 0.8628, 0.6248, 0.4111], ["Ge", 0.0011, 0.2521, 0.3722], ["Ge", 0.2493, 0.0032, 0.3702], ["Ge", 0.9973, 0.7468, 0.3679], ["Ge", 0.246, 0.5002, 0.3712], ["Ge", 0.493, 0.2388, 0.3689], ["Ge", 0.7472, 0.9989, 0.3716], ["Ge", 0.5046, 0.7519, 0.3688], ["Ge", 0.7432, 0.4937, 0.3674], ["Ge", 0.125, 0.125, 0.3226], ["Ge", 0.375, 0.375, 0.3226], ["Ge", 0.125, 0.625, 0.3226], ["Ge", 0.375, 0.875, 0.3226], ["Ge", 0.625, 0.125, 0.3226], ["Ge", 0.875, 0.375, 0.3226], ["Ge", 0.625, 0.625, 0.3226], ["Ge", 0.875, 0.875, 0.3226], ["Ge", 0.0, 0.0, 0.2766], ["Ge", 0.25, 0.25, 0.2766], ["Ge", 0.0, 0.5, 0.2766], ["Ge", 0.25, 0.75, 0.2766], ["Ge", 0.5, 0.0, 0.2766], ["Ge", 0.75, 0.25, 0.2766], ["Ge", 0.5, 0.5, 0.2766], ["Ge", 0.75, 0.75, 0.2766], ["Ge", 0.125, 0.375, 0.2305], ["Ge", 0.375, 0.125, 0.2305], ["Ge", 0.125, 0.875, 0.2305], ["Ge", 0.375, 0.625, 0.2305], ["Ge", 0.625, 0.375, 0.2305], ["Ge", 0.875, 0.125, 0.2305], ["Ge", 0.625, 0.875, 0.2305], ["Ge", 0.875, 0.625, 0.2305], ["Ge", 0.0, 0.25, 0.1844], ["Ge", 0.25, 0.0, 0.1844], ["Ge", 0.0, 0.75, 0.1844], ["Ge", 0.25, 0.5, 0.1844], ["Ge", 0.5, 0.25, 0.1844], ["Ge", 0.75, 0.0, 0.1844], ["Ge", 0.5, 0.75, 0.1844], ["Ge", 0.75, 0.5, 0.1844], ["Ge", 0.125, 0.125, 0.1383], ["Ge", 0.375, 0.375, 0.1383], ["Ge", 0.125, 0.625, 0.1383], ["Ge", 0.375, 0.875, 0.1383], ["Ge", 0.625, 0.125, 0.1383], ["Ge", 0.875, 0.375, 0.1383], ["Ge", 0.625, 0.625, 0.1383], ["Ge", 0.875, 0.875, 0.1383], ["Ge", 0.9982, 0.0055, 0.0894], ["Ge", 0.2486, 0.2544, 0.0901], ["Ge", 0.9996, 0.5038, 0.0932], ["Ge", 0.2497, 0.7511, 0.091], ["Ge", 0.5014, 0.0012, 0.0921], ["Ge", 0.7551, 0.2426, 0.0913], ["Ge", 0.495, 0.5069, 0.0915], ["Ge", 0.7547, 0.7413, 0.0933], ["Ge", 0.1215, 0.386, 0.045], ["Ge", 0.3876, 0.1381, 0.0447], ["Ge", 0.1319, 0.8838, 0.0447], ["Ge", 0.3611, 0.6238, 0.0403], ["Ge", 0.6434, 0.3919, 0.0526], ["Ge", 0.8739, 0.1203, 0.0372], ["Ge", 0.6279, 0.8672, 0.0503], ["Ge", 0.8982, 0.6418, 0.0457], ["Ge", 0.9809, 0.2851, 0.9983], ["Ge", 0.2743, 0.0009, 0.0009], ["Ge", 0.021, 0.77, 0.9917], ["Ge", 0.2045, 0.5323, 0.9919], ["Ge", 0.5029, 0.2926, 0.009], ["Ge", 0.7733, 0.9433, 0.0001], ["Ge", 0.4765, 0.7771, 0.0033], ["Ge", 0.7801, 0.5005, 0.0057], ["O", 0.0966, 0.636, 0.9744], ["O", 0.0615, 0.0684, 0.6085], ["Al", 0.7597, 0.7975, 0.7467], ["Ti", 0.3256, 0.8302, 0.6266], ["Al", 0.5997, 0.623, 0.5357], ["O", 0.8631, 0.8703, 0.4775], ["O", 0.6432, 0.8169, 0.7093], ["Al", 0.8217, 0.2658, 0.666], ["O", 0.366, 0.0757, 0.8362], ["Al", 0.6226, 0.1109, 0.7138], ["O", 0.0661, 0.9821, 0.8703], ["O", 0.8356, 0.9294, 0.8921], ["O", 0.5552, 0.1415, 0.7836], ["Ti", 0.8171, 0.2638, 0.5613], ["O", 0.7229, 0.0386, 0.7533], ["O", 0.1827, 0.5743, 0.8482], ["O", 0.4931, 0.8382, 0.8629], ["O", 0.8778, 0.8379, 0.9812], ["Al", 0.6251, 0.9831, 0.796], ["O", 0.2095, 0.7058, 0.503], ["Al", 0.5989, 0.622, 0.9284], ["O", 0.304, 0.8908, 0.8925], ["Al", 0.5963, 0.2646, 0.8118], ["O", 0.8381, 0.0074, 0.5735], ["Al", 0.4464, 0.8846, 0.9192], ["O", 0.5094, 0.7476, 0.9463], ["O", 0.2274, 0.1322, 0.6805], ["O", 0.0743, 0.6196, 0.7823], ["O", 0.874, 0.6093, 0.593], ["O", 0.3273, 0.8972, 0.5746], ["Ti", 0.8593, 0.7468, 0.6297], ["Ti", 0.209, 0.5374, 0.6046], ["O", 0.1019, 0.7795, 0.7301], ["O", 0.7745, 0.3934, 0.8974], ["O", 0.6807, 0.8217, 0.7967], ["O", 0.7392, 0.2065, 0.5134], ["O", 0.7125, 0.8494, 0.6223], ["O", 0.4036, 0.2209, 0.6356], ["Al", 0.2837, 0.3667, 0.7468], ["O", 0.2086, 0.3628, 0.6006], ["Al", 0.0786, 0.1384, 0.6578], ["O", 0.887, 0.892, 0.7386], ["O", 0.3602, 0.8619, 0.4823], ["O", 0.6619, 0.6889, 0.8823], ["Ti", 0.7044, 0.0094, 0.9022], ["O", 0.8445, 0.1189, 0.6908], ["O", 0.3798, 0.3806, 0.4809], ["Al", 0.7576, 0.5162, 0.6138], ["O", 0.7629, 0.6354, 0.6587], ["O", 0.417, 0.6526, 0.8234], ["Ti", 0.9909, 0.9616, 0.5725], ["O", 0.1965, 0.372, 0.6985], ["O", 0.2669, 0.9953, 0.7609], ["O", 0.0243, 0.4323, 0.8655], ["Ti", 0.8744, 0.3589, 0.8537], ["Al", 0.8118, 0.5387, 0.7019], ["O", 0.8388, 0.6655, 0.743], ["O", 0.2951, 0.2113, 0.7624], ["O", 0.9873, 0.7911, 0.5797], ["O", 0.4645, 0.096, 0.7152], ["O", 0.036, 0.9936, 0.517], ["Ti", 0.3655, 0.9049, 0.8304], ["O", 0.327, 0.5127, 0.771], ["O", 0.808, 0.421, 0.6595], ["O", 0.912, 0.9172, 0.6465], ["O", 0.1864, 0.8664, 0.6531], ["O", 0.2049, 0.2495, 0.5133], ["Al", 0.1688, 0.9351, 0.9113], ["O", 0.2062, 0.0514, 0.9479], ["O", 0.2705, 0.6904, 0.5938], ["Al", 0.9653, 0.8574, 0.8888], ["O", 0.66, 0.0299, 0.847], ["O", 0.5061, 0.5036, 0.9135], ["Ti", 0.5716, 0.3908, 0.7133], ["Ti", 0.8947, 0.0463, 0.7407], ["O", 0.5, 0.0303, 0.9132], ["Al", 0.0404, 0.1204, 0.8419], ["Al", 0.4062, 0.0897, 0.7717], ["Ti", 0.5876, 0.7219, 0.8346], ["O", 0.9708, 0.7239, 0.8604], ["O", 0.8416, 0.3957, 0.4819], ["O", 0.15, 0.2156, 0.8672], ["Al", 0.0574, 0.4196, 0.6798], ["O", 0.1132, 0.5391, 0.6481], ["O", 0.4091, 0.3614, 0.7073], ["Ti", 0.664, 0.2843, 0.9114], ["O", 0.6931, 0.5761, 0.9682], ["Al", 0.1869, 0.1986, 0.9242], ["Ti", 0.5843, 0.8629, 0.6594], ["Ti", 0.4436, 0.4954, 0.8148], ["Ti", 0.3898, 0.4039, 0.9301], ["O", 0.7007, 0.7194, 0.5128], ["Al", 0.3796, 0.0932, 0.6676], ["O", 0.4619, 0.693, 0.5387], ["O", 0.6179, 0.5774, 0.5915], ["O", 0.7634, 0.3998, 0.5747], ["O", 0.5579, 0.2844, 0.9545], ["O", 0.4747, 0.9359, 0.7861], ["Ti", 0.1151, 0.3559, 0.5416], ["O", 0.7105, 0.4714, 0.7386], ["O", 0.7345, 0.333, 0.8138], ["O", 0.9175, 0.2093, 0.8508], ["O", 0.8662, 0.3837, 0.9811], ["O", 0.3716, 0.4959, 0.6282], ["O", 0.9679, 0.5072, 0.7136], ["Ti", 0.2397, 0.6479, 0.8013], ["O", 0.1008, 0.5303, 0.5588], ["O", 0.4725, 0.7347, 0.6427], ["Al", 0.9972, 0.6585, 0.7313], ["O", 0.1646, 0.3688, 0.7925], ["O", 0.5211, 0.3754, 0.7809], ["Ti", 0.3274, 0.7653, 0.5386], ["O", 0.7487, 0.159, 0.92], ["O", 0.0715, 0.2562, 0.953], ["O", 0.4236, 0.9492, 0.6517], ["O", 0.6087, 0.5631, 0.8136], ["O", 0.9965, 0.2756, 0.6669], ["O", 0.9381, 0.6254, 0.5044], ["O", 0.5712, 0.4953, 0.6716], ["O", 0.0791, 0.4235, 0.4792], ["O", 0.8669, 0.5108, 0.8182], ["Ti", 0.0552, 0.864, 0.6859], ["O", 0.6639, 0.2583, 0.6988], ["Ti", 0.1757, 0.1036, 0.7442], ["Al", 0.5042, 0.5834, 0.6313], ["O", 0.3801, 0.8945, 0.978], ["O", 0.3912, 0.3912, 0.9909], ["Ti", 0.3221, 0.3462, 0.6501], ["O", 0.5481, 0.2494, 0.8668], ["O", 0.6439, 0.0255, 0.6643], ["O", 0.9681, 0.7219, 0.6734], ["O", 0.047, 0.0372, 0.7042], ["O", 0.7903, 0.1901, 0.6167], ["Al", 0.4349, 0.1423, 0.8831], ["Al", 0.9873, 0.6451, 0.5561], ["O", 0.3389, 0.237, 0.9166], ["O", 0.0314, 0.0999, 0.783], ["O", 0.2517, 0.4809, 0.9385], ["O", 0.2494, 0.8029, 0.8112], ["Al", 0.7291, 0.4821, 0.7941], ["O", 0.0644, 0.8396, 0.9345], ["O", 0.6713, 0.9463, 0.9573], ["Ti", 0.1822, 0.3834, 0.847], ["Ti", 0.0079, 0.5877, 0.8365], ["Ti", 0.7901, 0.0158, 0.6309], ["O", 0.981, 0.2878, 0.5545], ["O", 0.5805, 0.5041, 0.5019], ["O", 0.3484, 0.409, 0.854]]}, "definitions": "The barrier for holes is the channel's valence edge less the insulator's, and that for electrons is the insulator's conduction edge less the channel's. By our own rule, the glass's valence edge passes over one filled level for every 20 anions, which in oxides usually puts it 0.2 to 0.7 eV under the highest, and with nitrogen can put it further. Its conduction edge passes over up to as many empty levels that are spread over fewer than ten atoms.", "run_times": ["r²SCAN and HSE06 on the channel's crystal in our DFT code (8 atoms): 44 s on 16 vCPUs (Intel Xeon).", "melt, quench and vibrations of the glass with PET-MAD, 6 runs (110 atoms): 818 to 1,363 s each on 4 vCPUs (Intel Xeon).", "r²SCAN relaxation of the glass in our DFT code, 6 runs (110 atoms): 114 to 442 s each on 16 vCPUs (AMD EPYC, Intel Xeon).", "levels of the glass in our DFT code, once with HSE06 and twice with dielectric-dependent PBE0, 6 runs (110 atoms): 258 to 387 s each on 16 vCPUs (AMD EPYC, Intel Xeon).", "melt and quench of the insulator on the channel with PET-MAD, 10 runs (236 atoms): 749 to 1,516 s each on 16 vCPUs (AMD EPYC, Intel Xeon).", "r²SCAN relaxation of the stack in our DFT code, 10 runs (236 atoms): 211 to 772 s each on 16 vCPUs (AMD EPYC, Intel Xeon)."]}